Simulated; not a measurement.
{"formula": "MnCrVO4", "space_group": "Imma", "property": "dielectric response", "method": {"name": "r²SCAN+U (U = 1.7 eV on Mn, 1 eV on Cr and 1 eV on V) finite displacements for the vibrations and the Born charges, by forces and Berry phases, and HSE06 perturbation theory for the electronic permittivity, at 0 K, in its magnetic order and averaged over that order's domains", "program": "dft", "known_error": "In our tests of this method on magnetic insulators in which HSE06 gave a value, most of them with a U, the electronic permittivity was typically 5% from the measured one (12 crystals, whose mean errors reached 10%), and the static one typically 7% (15, many measured at room temperature, whose mean errors reached 21%)."}, "notes": ["Perturbation theory here doesn't take r²SCAN with spin, so the electronic permittivity is HSE06's, on the same structure.", "The indices and the reflectance, at normal incidence, hold well below the gap and above the vibrations, and the polarisability is by Clausius and Mossotti's relation. A single permittivity is a mean over directions, and the single index and the reflectance follow from the mean electronic permittivity. The principal indices are listed lowest first, and the birefringence is their spread.", "Tensors have x along a and y in the plane of a and b, and a Born tensor is that of the atom at its site's listed position, with a row for each direction of the field. An element's sites are numbered in the structure's order.", "The listed frequencies are harmonic, at Γ and transverse, with each degenerate set given once, and a negative one is imaginary. Stability away from Γ wasn't calculated.", "The remaining notes are on the crystal's structure and ground state.", "In our tests on oxides, the gap in r²SCAN with a U missed measured ones by 0.5 eV on average, and was about as often too wide as too narrow.", "r²SCAN+U can choose the wrong magnetic order, or give one to a crystal that really has none."], "caution": "Some of these results are doubtful; see the notes after them.", "values": {"static_permittivity": null, "electronic_permittivity": 4.51, "ionic_permittivity": null, "refractive_index": 2.12, "principal_refractive_indices": [2.093, 2.122, 2.156], "birefringence": 0.063, "reflectance_below_the_gap": 0.129, "electronic_polarisability_Å3_per_formula_unit": 9.86, "static_permittivity_tensor": null, "electronic_permittivity_tensor": [[4.65, 0, 0], [0, 4.5, 0], [0, 0, 4.38]], "born_charges_e": [{"site": "Mn", "mean": 2.32, "tensor": [[2.39, 0, 0], [0, 2.28, 0], [0, 0, 2.3]]}, {"site": "Cr", "mean": 3.02, "tensor": [[2.39, 0, 0], [0, 3.73, 0.94], [0, 0.88, 2.95]]}, {"site": "V", "mean": 3.25, "tensor": [[4.07, 0, 0.95], [0, 2.68, 0], [0.95, 0, 3.0]]}, {"site": "O1", "mean": -2.17, "tensor": [[-2.29, 0, 0], [0, -2.16, -0.07], [0, -0.04, -2.08]]}, {"site": "O2", "mean": -2.12, "tensor": [[-2.14, 0, 0], [0, -2.19, 0], [-0.01, 0, -2.04]]}], "infrared_active_frequencies_cm-1": [180, 180, 191, 192, 194, 290, 353, 355, 372, 403, 428, 437, 440, 449, 456, 463, 576, 580, 590, 627], "permittivity_that_each_adds": null, "other_optical_frequencies_cm-1": [-513, 183, 190, 190, 191, 278, 358, 388, 391, 423, 428, 459, 483, 484, 484, 567, 575, 592, 669], "highest_polar_longitudinal_frequency_cm-1": 699}, "structure": {"cell": {"a": 5.98, "b": 6.005, "c": 8.527}, "sites": [["Mn", "4e", 0, 0.25, 0.6256], ["Cr", "4a", 0, 0, 0], ["V", "4c", 0.25, 0.25, 0.25], ["O", "8h", 0, 0.0254, 0.235], ["O", "8i", 0.2211, 0.25, 0.0106]], "relaxed_in": "r²SCAN+U (U = 1.7 eV on Mn, 1 eV on Cr and 1 eV on V)", "starting_structure": "a guess, made by putting other elements into another crystal's structure, and relaxing or resizing it with learned potentials"}, "ground_state": {"method": "r²SCAN+U", "program": "dft", "energy_above_hull_meV_per_atom": 5, "magnetic_order": "ferrimagnetic", "kind_of_order_is_decided_in_this_method": false}, "notes_on_the_results": {"notes": ["The static permittivity is too unsure to count as a result. A vibration at Γ is imaginary, at 513i cm⁻¹, so in r²SCAN+U the crystal would distort, unless zero-point motion or heat holds it. The ions' response holds only at a minimum. Moving the atoms along the vibration at 513i cm⁻¹ would lower the space group to C2/m. As calculated, the static permittivity would be 11.0 along a, 10.2 along b and 9.38 along c, with a mean of 10.2.", "The lowest optical vibration's kinetic energy is 99% O, and the highest one's 100% O.", "By site, the lowest vibration's kinetic energy is 66% O2 and 33% O1.", "Where the gap without exact exchange is narrow or closed, as it is here, HSE06's electronic permittivity can be far off.", "The structure's symmetry forbids piezoelectricity.", "For comparison, the crystal was relaxed again and calculated wholly in PBEsol, with a U of 2.8 eV on Cr, 3.9 eV on Mn and 2.4 eV on V. Its volume there is 0.5% smaller. Its gap on the k-mesh is then 1.21 eV. That gives a mean electronic permittivity of 5.50 and no firm static one, with the lowest vibration at 290i cm⁻¹. That relaxation, and any run in PBEsol with phonons or Berry phases, count in this record's times, but not in its values.", "The remaining notes are on the crystal's structure and ground state.", "The magnetic order is undecided, since the lowest states are too close to rank with confidence."]}, "run_times": {"this_property": ["r²SCAN+U finite-difference Γ-point phonons with their ground state (14 atoms, 144 k-points, spin-polarised): 19 min on 16 vCPUs (AMD EPYC).", "r²SCAN+U single point with Berry-phase polarisation, 51 runs (14 atoms, 294 k-points, spin-polarised): 25 s to 2.3 min each on 16 vCPUs, summing to 52 min.", "HSE06 single point (14 atoms, 60 k-points, spin-polarised): 5.0 min on 16 vCPUs (AMD EPYC).", "HSE06 DFPT permittivity and Born charges with their ground state (14 atoms, 60 k-points, further k-points of its own for the field's response, spin-polarised): 4.6 min on 32 vCPUs (AMD EPYC).", "PBEsol+U single point, 4 runs (14 atoms, spin-polarised): from 12 s (36 k-points, light settings) to 24 s (4×4×4 k-mesh) on 4 vCPUs (AMD EPYC), summing to 66 s.", "PBEsol+U search for the lowest filling of the orbitals, 2 runs (14 atoms, 16 k-points, spin-polarised, light settings): 9 to 72 s each on 4 vCPUs (AMD EPYC).", "PBEsol+U relaxation, 2 runs (14 atoms, spin-polarised): 17 s (4×4×4 k-mesh, 6 steps) and 23 s (240 k-points, 2 steps) on 16 vCPUs (AMD EPYC).", "PBEsol+U single point with band energies, 2 runs (14 atoms, 240 k-points, spin-polarised): 20 s (bands at 29 k-points) and 28 s (bands at 134 k-points) on 16 vCPUs (AMD EPYC).", "PBEsol+U DFPT Γ-point phonons, permittivity and Born charges with their ground state (14 atoms, 144 k-points, 288-point k-mesh for the field's response in a reduced basis, spin-polarised): 18 min on 16 vCPUs (AMD EPYC).", "Together these used 28 vCPU-hours."]}}